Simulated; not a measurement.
{"formula": "BaCaGe4", "space_group": "Immm", "property": "orbital make-up of the electronic states", "method": {"name": "r²SCAN, with Löwdin's projections of the states", "program": "our DFT code", "known_error": "In our tests on 61 crystals, our DFT code and VASP agreed within 0.05 eV on a centre and 1 point on a share nine times in ten, but another choice of orbitals often changes a share by 10 to 60% of itself, and typically moves a centre by 0.1 eV, or by 0.3 for an early metal's d and 0.7 for a metal's p."}, "notes": ["Our DFT code projects the states on free atoms' orbitals, made orthogonal by Löwdin's method, and our own script averages over energy, so counts and shares are approximate.", "A shell's centre is the mean energy of the middle 80% of its filled states, over all its element's atoms, and its marks are the means around their 10% and 90% points. Its count includes its share of the bonds, so a formally empty shell has one too.", "Energies are from the Fermi level, and states are counted down to −17 eV. A shell may have gaps between its marks, so its centre is a mean and needn't be a level. Weight in a distant band can pull a mark far out, and the centre too.", "Densities of states are of both spins, and are converged to about 5%, except beside narrow peaks and in dips. Those at the Fermi level are averaged over about 0.1 eV, so beside a steep edge they take in its tail.", "The rest of the states lies in shells that aren't named, such as most elements' outer s, or in no orbital, as between the atoms. Most metals' empty p shells aren't projected on, so their neighbours' counts and shares take in part of that weight.", "The empty d shells of Ba and Ca are projected on for the shares, and not for the counts.", "The d shells of Ba and Ca are wide enough to take in part of the neighbours' states, so their weight at the Fermi level can be too high.", "These states are calculated without spin–orbit coupling, which would split Ba 5p."], "values": {"filled_shells": {"Ba 5p": {"electrons_per_atom": 6.0, "centre_eV": -13.74, "lower_mark_eV": -14.0, "upper_mark_eV": -12.7}, "Ge 4s": {"electrons_per_atom": 1.5, "centre_eV": -8.51, "lower_mark_eV": -11.0, "upper_mark_eV": -2.9}, "Ge 4p": {"electrons_per_atom": 3.1, "centre_eV": -3.03, "lower_mark_eV": -8.3, "upper_mark_eV": -0.7}}, "states_at_the_fermi_level_per_eV_per_atom": 0.37, "mean_states_per_eV_per_atom_in_ranges_from_the_fermi_level": {"−1.5 to 0 eV": 0.43, "−0.3 to 0 eV": 0.41, "0 to 0.3 eV": 0.36, "0 to 1.5 eV": 0.41}, "shares_at_the_fermi_level_percent": {"Ge 4p": 53, "Ba 5d": 20, "Ge 4s": 13, "Ca 3d": 10, "the rest": 5}, "states_at_the_fermi_level_per_eV_per_atom_of_its_element": {"Ba 5d": 0.45, "Ca 3d": 0.22, "Ge 4s": 0.071, "Ge 4p": 0.3}}, "structure": {"cell": {"a": 4.052, "b": 8.161, "c": 9.408}, "sites": [["Ba", "2a", 0, 0, 0], ["Ca", "2c", 0.5, 0.5, 0], ["Ge", "8l", 0, 0.3381, 0.2272]], "relaxed_in": "r²SCAN", "starting_structure": "a calculated one from the Alexandria database"}, "ground_state": {"method": "r²SCAN", "program": "our DFT code", "energy_above_hull_meV_per_atom": 128, "magnetic_order": "none"}, "notes_on_the_results": {"notes": ["Within 1.5 eV of the Fermi level the density of states, per eV and atom and averaged over about 0.1 eV, is highest (0.51) at +1.40 eV. Within 1.5 eV of the Fermi level it is lowest (0.33) at +0.35 eV."]}, "run_times": {"this_property": ["Our DFT code, r²SCAN single point with density of states, 2 runs (6 atoms, 10×10×10 k-mesh, 18×18×18 k-mesh for the density of states): 38 to 55 s each on 16 vCPUs (Intel Xeon).", "Of these, the runs added for the analysis of the shells (methods run: r²SCAN) used 10 vCPU-minutes.", "Of these, the runs added for the analysis of the Fermi level (methods run: r²SCAN) used 15 vCPU-minutes.", "A calculation may also rest on runs that weren't added for it."]}}